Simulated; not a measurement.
{"material": "amorphous Ge₃₆Te₆₄", "family": "selector and phase-change alloys", "design": {"base": "Ge", "second": "Te", "second_percent": 64, "third": null, "third_percent": 0, "fourth": null, "fourth_percent": 0}, "nominal_atomic_percent": {"Ge": 36.0, "Te": 64.0}, "method": "One cell of this glass, which learned potentials quenched from the melt and DFT then relaxed. One cell's values scatter about the glass's. The melts were cooled under a load, which was chosen to bring six trial glasses near their measured densities. So fast a quench leaves more disorder than a real glass has, and the composition may really crystallise or unmix. VASP then calculated the cells in r²SCAN+rVV10 at one k-point, without spin. A cell counts as relaxed if no force is over 0.15 eV/Å. A learned potential proposes how the ions follow a strain or a field, and directions in which it slides are pinned. That can leave one cell's modulus a fifth too high. The moduli are Voigt's averages, an upper bound. Neighbours are counted within 0.4 Å of the sum of their covalent radii but not across four-membered rings, and their means are over the atoms. The mean bond length averages each kind of bond's median. The formation energy is from the elements' crystals and molecules, whose runs had their own cutoff and k-meshes, with no correction. The electrons' responses are plain r²SCAN's. The spectrum is of independent electrons on a finer mesh, with the empty bands raised by HSE06's shift. Tauc's line is fitted where α is 100,000 to 400,000 per cm. The index is at 1550 nm, from that spectrum alone. The index leaves out the defects' absorption, below the Tauc gap or under 0.25 eV in r²SCAN. A nearly gapless cell's index can be a fifth from the others'.", "check_against_measurements": {"summary": "Against measurements on chalcogenide films and glasses, this method's mean error, and its root-mean-square error in a change, were: density 3% low and 4% (32 cases, and 1 with no value); Young's modulus 14% low and 20% (32 cases); index 7% high and 11% (18 cases); dielectric constant κ 4% high and 24% (8 cases, and 2 with no value); Tauc gap 22% low and 29% (27 cases). Over amorphous materials of all sorts, they were 1% high and 2% for 50 bond lengths, and 1% high and 13% for 53 coordination numbers. Between like materials the Tauc gap did no better than predicting no change. There were too few cases to judge dielectric constant κ. No formation energy or thermal conductivity was compared.", "properties": {"density": {"bar": "met", "least_change_taken_as_resolved": "10%"}, "Young's modulus": {"bar": "missed, with an error in a change of 20%, against a bar of 13% and 44% for predicting no change", "least_change_taken_as_resolved": "22%"}, "refractive index": {"bar": "missed, with an error in a change of 11%, against a bar of 3.5% and 22% for predicting no change", "least_change_taken_as_resolved": "13%"}, "mean bond length": {"bar": "missed, with an error in a change of 2.7% among films, against a bar of 2% and 22% for predicting no change", "least_change_taken_as_resolved": "4%"}, "mean coordination number": {"bar": "missed, with an error in a change of 13% (15% among films), against a bar of 10% and 69% for predicting no change", "least_change_taken_as_resolved": "17%"}}, "failed": {"Tauc gap, between like materials": "an error in a change of 29%, against a bar of 9% and 24% for predicting no change"}}, "atoms_in_the_cell": {"Ge": 36, "Te": 64}, "density_g_per_cm3": 5.438, "youngs_modulus_gpa": 25.23, "mean_coordination": 2.7, "mean_bond_length_angstrom": 2.691, "formation_energy_ev_per_atom": 0.055, "bulk_modulus_gpa": 18.563, "shear_modulus_gpa": 9.906, "failures": [], "structure_from_the_learned_potential": {"cubic_cell_side_angstrom": 14.797, "positions_angstrom": {"Ge": [[3.091, 3.283, 12.745], [4.639, 0.042, 12.231], [10.583, 13.985, 12.294], [12.589, 2.162, 3.466], [9.376, 8.523, 13.405], [4.161, 9.035, 3.677], [3.254, 5.763, 4.908], [2.163, 7.302, 12.645], [1.385, 2.594, 3.642], [1.436, 9.275, 9.597], [9.77, 3.05, 5.122], [4.037, 5.091, 0.785], [6.305, 14.505, 8.247], [1.697, 2.464, 9.794], [10.1, 2.935, 11.621], [7.064, 5.699, 5.838], [12.351, 11.546, 5.915], [8.889, 0.413, 5.181], [14.071, 8.687, 4.729], [13.943, 5.361, 4.463], [8.427, 9.225, 10.07], [6.296, 7.045, 12.556], [4.739, 7.624, 8.848], [11.986, 8.804, 3.464], [12.708, 13.07, 9.851], [4.422, 12.155, 1.771], [10.558, 5.537, 11.646], [5.04, 12.87, 5.356], [13.569, 0.718, 10.162], [10.824, 6.992, 6.405], [14.2, 4.936, 11.496], [3.72, 12.218, 9.361], [6.869, 0.904, 2.3], [10.283, 0.049, 1.031], [13.23, 14.632, 3.766], [2.07, 12.72, 13.48]], "Te": [[12.398, 12.143, 12.324], [1.005, 0.014, 4.193], [7.223, 6.815, 9.985], [11.508, 1.407, 13.28], [6.207, 12.984, 10.354], [8.59, 13.114, 13.774], [12.422, 5.297, 13.534], [0.147, 2.248, 11.941], [13.546, 7.148, 6.834], [12.187, 10.437, 8.341], [7.754, 7.045, 2.286], [7.256, 4.304, 3.616], [7.685, 1.91, 11.223], [12.736, 8.86, 1.013], [0.691, 7.353, 3.093], [1.637, 5.301, 14.494], [3.339, 1.259, 14.662], [7.292, 0.722, 14.264], [10.777, 8.509, 11.216], [10.349, 2.632, 2.318], [2.014, 8.045, 7.301], [1.639, 5.024, 9.098], [12.488, 4.845, 9.387], [2.428, 9.114, 14.705], [2.264, 13.809, 11.143], [6.548, 1.909, 5.133], [1.039, 14.525, 0.198], [7.622, 13.082, 6.422], [9.665, 9.156, 7.476], [10.532, 10.802, 4.192], [7.55, 2.019, 8.352], [10.313, 10.071, 0.453], [14.739, 11.17, 4.968], [2.294, 10.812, 2.423], [4.608, 12.252, 13.966], [0.369, 1.041, 8.102], [12.576, 13.37, 1.645], [8.585, 6.043, 13.761], [4.913, 5.057, 7.079], [6.017, 9.709, 7.366], [14.316, 3.437, 2.002], [9.211, 5.061, 7.293], [3.819, 3.64, 3.044], [12.071, 14.113, 6.112], [1.264, 4.11, 5.837], [7.05, 8.161, 4.899], [11.352, 2.144, 9.352], [7.111, 9.665, 12.916], [4.536, 14.442, 3.074], [3.951, 14.638, 7.155], [8.558, 13.732, 2.914], [6.246, 10.676, 2.857], [4.235, 2.135, 10.337], [0.261, 11.505, 8.973], [3.584, 10.452, 6.238], [14.714, 7.828, 11.251], [12.4, 3.076, 5.879], [5.119, 7.479, 1.157], [0.504, 10.683, 13.479], [3.74, 9.725, 10.78], [10.1, 14.058, 9.729], [10.712, 6.552, 3.784], [5.559, 3.796, 13.902], [3.578, 5.762, 10.954]]}}, "structure_relaxed_by_dft": {"cubic_cell_side_angstrom": 14.876, "positions_angstrom": {"Ge": [[3.172, 3.295, 12.76], [4.637, 14.851, 12.24], [10.717, 14.059, 12.447], [12.713, 2.081, 3.517], [9.38, 8.547, 13.474], [3.978, 9.235, 3.63], [3.275, 5.818, 5.004], [2.139, 7.251, 12.83], [1.45, 2.665, 3.642], [1.474, 9.367, 9.724], [9.867, 3.079, 5.045], [3.994, 5.067, 0.743], [6.39, 14.618, 8.311], [1.65, 2.551, 9.86], [10.211, 3.015, 11.761], [7.061, 5.665, 5.789], [12.449, 11.562, 6.022], [8.73, 0.597, 5.156], [14.071, 8.617, 4.75], [13.982, 5.304, 4.48], [8.469, 9.362, 10.136], [6.284, 7.108, 12.52], [4.792, 7.903, 8.938], [12.029, 8.865, 3.437], [12.768, 13.215, 9.839], [4.435, 12.294, 1.755], [10.582, 5.614, 11.683], [5.146, 12.953, 5.311], [13.63, 0.732, 10.103], [10.741, 7.053, 6.364], [14.295, 4.868, 11.832], [3.983, 12.203, 9.39], [7.042, 0.922, 2.006], [10.457, 14.774, 1.093], [13.465, 14.667, 3.843], [2.054, 12.761, 13.473]], "Te": [[12.695, 12.379, 12.35], [1.225, 0.081, 4.131], [7.249, 6.963, 9.952], [11.527, 1.444, 13.467], [6.369, 13.12, 10.447], [8.844, 12.946, 13.978], [12.378, 5.27, 13.662], [0.063, 2.143, 11.983], [13.436, 7.031, 6.814], [12.219, 10.33, 8.374], [7.711, 7.084, 2.261], [7.241, 4.191, 3.586], [7.754, 2.098, 11.322], [12.809, 8.898, 0.974], [0.654, 7.316, 3.108], [1.532, 5.309, 14.607], [3.332, 1.262, 14.721], [7.18, 0.271, 14.29], [10.807, 8.678, 11.314], [10.507, 2.514, 2.284], [2.09, 8.127, 7.364], [1.727, 5.146, 9.243], [12.723, 4.859, 9.589], [2.359, 9.132, 14.768], [2.32, 13.783, 11.087], [6.403, 2.003, 5.29], [1.021, 14.59, 0.085], [7.714, 13.266, 6.426], [9.656, 9.212, 7.5], [10.651, 10.9, 4.241], [7.46, 2.15, 8.561], [10.39, 10.128, 0.416], [14.824, 11.046, 5.097], [2.219, 11.126, 2.406], [4.573, 12.275, 14.01], [0.393, 1.117, 8.093], [12.752, 13.403, 1.726], [8.509, 6.036, 13.8], [4.913, 5.131, 7.155], [5.944, 10.03, 7.4], [14.424, 3.392, 2.02], [9.27, 5.062, 7.296], [3.875, 3.617, 3.048], [12.304, 14.15, 6.212], [1.262, 4.12, 5.876], [7.017, 8.127, 4.836], [11.464, 2.273, 9.456], [7.125, 9.714, 12.881], [4.739, 14.605, 3.059], [4.061, 14.727, 7.179], [8.603, 13.852, 2.963], [6.181, 10.749, 2.92], [4.189, 2.135, 10.372], [0.091, 11.521, 9.135], [3.45, 10.49, 6.272], [0.002, 7.788, 11.334], [12.438, 3.046, 5.915], [5.079, 7.45, 1.12], [0.497, 10.707, 13.503], [3.857, 9.83, 10.899], [10.135, 14.172, 9.908], [10.701, 6.626, 3.731], [5.571, 3.72, 13.993], [3.74, 5.917, 11.064]]}}, "run_times": ["melt and quench on a learned NEP in LAMMPS, and an anneal on PET-MAD-S 1.6, 6 runs (100 atoms): 639 to 1,162 s each on 4 vCPUs (Intel Xeon).", "r²SCAN+rVV10 relaxation in VASP, 6 runs (100 atoms): 771 to 2,084 s each on 16 vCPUs (AMD EPYC, Intel Xeon).", "r²SCAN response to a field in VASP, 2 runs (100 atoms): 3,195 to 4,160 s each on 16 vCPUs (AMD EPYC).", "r²SCAN+rVV10 force constants in VASP, 2 runs (100 atoms): 522 to 621 s each on 16 vCPUs (Intel Xeon).", "r²SCAN+rVV10 elastic constants in VASP, 6 runs (100 atoms): 755 to 1,809 s each on 16 vCPUs (AMD EPYC, Intel Xeon).", "HSE06 levels in VASP, 4 runs (100 atoms): 156 to 296 s each on 16 vCPUs (AMD EPYC, Intel Xeon).", "r²SCAN optical spectrum in VASP, 4 runs (100 atoms): 463 to 842 s each on 16 vCPUs (AMD EPYC, Intel Xeon).", "r²SCAN response to a field in VASP, with no result, 2 runs: 98 to 9,083 s each on 16 vCPUs (AMD EPYC)."]}